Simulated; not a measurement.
{"formula": "HfS2", "space_group": "P-3m1", "property": "point defect", "of": {"defect": "Cl on S's site"}, "method": {"name": "r²SCAN+rVV10 supercell at one k-point, searched from several starting structures in PBEsol, corrected for its size, and set against HSE06's band edges, with the energies of the states that are stable or nearly so from a larger supercell of 108 atoms", "program": "VASP 6.6.1, with our DFT code for the band edges and the permittivity, and pydefect 0.10.1 for the correction", "known_error": "Twenty donors' levels were 0.15 eV from measured ones on average, but the seven deeper than 0.1 eV were 0.4 off and the worst 1.4; formation energies were 0.5 eV off for Schottky and Frenkel pairs, nearly all in halides, and a like calculation of neutral oxygen vacancies was 0.8 eV off; those tests had no larger supercell."}, "notes": ["Charges from +1 to −1 were calculated, in a supercell of 54 atoms whose images lie 10.9 Å apart. There, at one mean-value k-point, away from Γ, VASP relaxed eight defect structures with PBEsol, and then, with r²SCAN+rVV10, the best at each charge that the defect held. A relaxation stops, often at its first step in the second functional, once it is predicted to gain under 4 meV more in the first or 8 meV in the second, and that gain is counted. One that runs out of steps may have up to 50 meV left. The size correction (after Kumagai and Oba) uses a static permittivity of 5 to 36 by axis.", "A DX centre isn't ruled out, since the search has missed that deep state of charge −1 in other such donors. Only the nearest neighbours are listed, so longer bonds may be left out.", "The remaining notes are on the crystal's structure and ground state.", "The gap in r²SCAN+rVV10 is typically 20 to 30% too narrow, by our tests."], "caution": "The crystal's structure or ground state is in some doubt; see the notes after the results.", "structure": {"cell": {"a": 3.63, "c": 5.88}, "sites": [["Hf", "1a", 0, 0, 0], ["S", "2d", "1/3", "2/3", 0.2445]], "relaxed_in": "r²SCAN+rVV10", "starting_structure": "a calculated one from the Materials Project"}, "values": {"host_band_gap_eV": 1.86, "stable_charges": [1, 0], "transition_levels": [{"charges": "+1/0", "above_valence_band_eV": 1.83, "below_conduction_band_eV": 0.02, "kind": "shallow donor"}], "formation_energy_with_fermi_level_at_valence_band_top_eV": {"+1": -1.4, "0": 0.44}, "formation_energy_with_fermi_level_in_mid_gap_eV": -0.47, "growth_for_these_energies": {"favours_the_defect": "most", "chemical_potentials_from_elements_at_0_K_eV": {"Cl": -2.29, "S": -1.87}, "in_equilibrium_with": ["solid HfCl₄ from the Materials Project", "solid Hf₅S₈ (structure by analogy)"]}}, "ground_state": {"method": "r²SCAN+rVV10", "program": "our DFT code", "energy_above_hull_meV_per_atom": 0, "magnetic_order": "none"}, "notes_on_the_results": {"notes": ["Aligned by the mean electrostatic potential, HSE06's valence-band top lies 0.30 eV below r²SCAN+rVV10's, and its conduction-band bottom 0.20 eV above r²SCAN+rVV10's, whose gap is 1.35 eV with the supercell's settings. These values leave out spin–orbit coupling, which hardly changes the ground state's gap. Unless it is said below, a deep level stays put while those edges move, so its depth changes by that edge's shift.", "With r²SCAN+rVV10, VASP also relaxed the states that are stable or nearly so in a larger supercell, of 108 atoms whose images lie 13.9 Å apart, and corrected them likewise. That changed their energies by −0.07 eV at +1 and −0.09 eV at 0. The results include those changes, while the structures and any other state's energy are the first cell's. Counting from the valence-band top, the first cell alone gave (+1/0) shallow, about 0.024 eV from the conduction-band bottom by a hydrogen-like model.", "The level (+1/0) is shallow: no deeper state of its electron was found by a search that began in PBEsol, and a hydrogen-like model with a calculated band mass of 0.63 free-electron masses binds it by roughly 0.024 eV.", "At a charge of +1, it has 3 Hf at 2.68 Å, where S had 3 Hf at 2.54 Å.", "Cl₂ is taken as no richer than at 1000 K and 1 bar, and all else is at 0 K. With the Fermi level less than 1.40 eV above the valence-band top its energy is below zero, so it would form until it had pushed the Fermi level back.", "The remaining notes are on the crystal's structure and ground state.", "Only estimates put some other structures of this formula higher, so one may still be lower. They rest on stored DFT results in our DFT code's r²SCAN, shifted by a fit to the scale of our DFT code's r²SCAN+rVV10. Only the shift depends on structures that a learned potential relaxed."]}, "run_times": {"this_property": ["Our DFT code, r²SCAN single point, 2 runs (3 atoms): 3 s (196 k-points) and 5 s (700 k-points) on 4 vCPUs (AMD EPYC).", "Our DFT code, r²SCAN single point with band energies, 3 runs (3 atoms): from 4 s (320 k-points, bands at 4 k-points) to 6 s (196 k-points, bands at 119 k-points) on 4 vCPUs (AMD EPYC), summing to 15 s.", "Our DFT code, HSE06 single point with band energies (3 atoms, 288 k-points, bands at 4 k-points): 27 s on 16 vCPUs (AMD EPYC).", "Our DFT code, r²SCAN DFPT Γ-point phonons, permittivity and Born charges with their ground state (3 atoms, 288 k-points, 288-point k-mesh for the density and further k-points of its own for the field's response): 22 s on 4 vCPUs (AMD EPYC).", "pydefect, finite-size charge corrections, 9 runs: 2 to 3 s each on 4 vCPUs (AMD EPYC), summing to 25 s.", "Its runs, timed or not, include those on the perfect crystal, and any on an element, but not those behind its hull of competing phases."]}}